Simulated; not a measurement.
{"formula": "Ni5AuAl6", "space_group": "Cmmm", "property": "relaxed structure and formation energy", "method": {"name": "r²SCAN", "program": "dft", "known_error": "On alloys and other crystals with few anions or none in our tests, it missed measured formation enthalpies by 0.05 eV per atom and volumes by 1.5% on average. Its competing phases and elements may have used any of our builds. Put on one zero, their energies agreed within 0.13 meV per atom in nine of ten, but about one magnetic run in fifty ended in another state."}, "notes": ["A learned potential took the relaxation's first steps, and DFT finished it. No distortion of lower symmetry was looked for, except any that an order of spins or orbitals brings, so the crystal may be unstable against one.", "The values with spin–orbit coupling rest on a further run, with no atom moved. All the others leave it out.", "The hull is built from a list of measured and predicted phases of these elements, in the same method. Most of those were relaxed by a learned potential and then loosely by DFT, which in a few left the potential's cell as it was.", "In our tests the cohesive energies of 22 transition metals missed by 0.4 eV per atom on average, and a compound carries its elements' errors in proportion.", "The states at the Fermi level are averaged over about 0.1 eV.", "A label such as Ni1 counts that element's sites, in the structure's order.", "The formation energy is relative to ferromagnetic fcc Ni, fcc Au and fcc Al.", "Our list of phases has no other structure of this formula, so none was compared."], "structure": {"cell": {"a": 4.112, "b": 12.361, "c": 5.882}, "sites": [["Ni", "2a", 0, 0, 0], ["Ni", "4i", 0, 0.3366, 0], ["Ni", "4j", 0, 0.332, 0.5], ["Au", "2d", 0, 0, 0.5], ["Al", "4l", 0, 0.5, 0.2325], ["Al", "8n", 0, 0.1733, 0.2414]], "relaxed_in": "r²SCAN", "before_relaxation": {"source": "a calculated one from the Alexandria database", "space_group": "P2/m", "cell": {"a": 4.153, "b": 5.937, "c": 6.557, "beta": 107.76}, "sites": [["Ni", "1a", 0, 0, 0], ["Ni", "2m", 0.3355, 0, 0.6735], ["Ni", "2n", 0.3301, 0.5, 0.6632], ["Au", "1b", 0, 0.5, 0], ["Al", "2j", 0.5, 0.2322, 0], ["Al", "4o", 0.1746, 0.2409, 0.3467]]}}, "values": {"formation_energy_eV_per_atom": -0.585, "energy_above_hull_meV_per_atom": 47, "cohesive_energy_eV_per_atom": 4.6, "band_gap_eV": 0.0, "states_at_fermi_level_per_eV_per_atom": 0.34, "unenhanced_sommerfeld_coefficient_mJ_per_K2_per_mol_of_atoms": 0.81, "density_g_per_cm3": 7.25, "volume_Å3_per_atom": 12.46, "magnetic_order": "none", "formation_energy_with_spin_orbit_eV_per_atom": -0.591, "band_gap_with_spin_orbit_eV": 0.0, "states_at_fermi_level_with_spin_orbit_per_eV_per_atom": 0.34, "dimensions_of_bonding": 3, "is_polar": false, "nearest_neighbours_Å": {"Ni–Al": 2.44, "Au–Al": 2.59}, "neighbours": {"Ni1": "8 Al (4 at 2.47 and 4 at 2.57 Å), 4 Ni at 2.88 Å and 2 Au at 2.94 Å", "Ni2": "8 Al (2 at 2.44, 2 at 2.47 and 4 at 2.50 Å) and 6 Ni (2 at 2.88, 2 at 2.94 and 2 at 2.97 Å)", "Ni3": "8 Al (2 at 2.48, 4 at 2.56 and 2 at 2.61 Å), 4 Ni (2 at 2.89 and 2 at 2.94 Å) and 2 Au at 2.92 Å", "Au": "8 Al (4 at 2.59 and 4 at 2.63 Å) and 6 Ni (4 at 2.92 and 2 at 2.94 Å)", "Al1": "6 Ni (2 at 2.44, 2 at 2.47 and 2 at 2.61 Å), 2 Au at 2.59 Å and 5 Al (1 at 2.73 and 4 at 2.97 Å)", "Al2": "7 Ni at 2.47 to 2.57 Å, 1 Au at 2.63 Å and 6 Al at 2.80 to 3.04 Å"}, "lowest_mixture_of_other_formulas": [{"formula": "NiAl", "space_group": "Pm-3m", "share_of_atoms": 0.833, "formation_energy_eV_per_atom": -0.676, "structure_is_from": "the Materials Project"}, {"formula": "Au7Al4", "space_group": "P2_1/m", "share_of_atoms": 0.092, "formation_energy_eV_per_atom": -0.349, "structure_is_from": "our own calculations"}, {"formula": "AuAl2", "space_group": "Fm-3m", "share_of_atoms": 0.075, "formation_energy_eV_per_atom": -0.483, "structure_is_from": "the Materials Project"}], "energy_above_that_mixture_meV_per_atom": 47}, "notes_on_the_results": {"notes": ["The crystal's relaxation began in space group P2/m with 12 atoms in the primitive cell, and ended within 0.03 Å of the higher symmetry of space group Cmmm.", "No lower state came from starting with parallel spins."]}, "run_times": {"relaxation_and_ground_state": ["The learned potential PET-OMat, first guess at the structure, which DFT may not use (12 atoms): 6 s on 4 vCPUs (Intel Xeon).", "r²SCAN single point, 5 runs (12 atoms): from 8 s (192 k-points, light settings) to 20 s (576 k-points) on 4 vCPUs (AMD EPYC), summing to 76 s.", "r²SCAN relaxation (12 atoms, 270 k-points, 7 steps): 11 s on 16 vCPUs (AMD EPYC).", "r²SCAN single point with band energies (12 atoms, 320 k-points, bands at 244 k-points): 13 s on 16 vCPUs (AMD EPYC).", "r²SCAN single point with density of states (12 atoms, 144 k-points, 1,152-point k-mesh for the density of states): 10 s on 16 vCPUs (AMD EPYC).", "r²SCAN+SOC single point with density of states (12 atoms, 144 k-points, 1,152-point k-mesh for the density of states): 30 s on 16 vCPUs (AMD EPYC).", "Together these used 23 vCPU-minutes."]}}